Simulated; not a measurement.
{"formula": "ReO2F3", "space_group": "P2_1/c", "property": "electric field gradients and quadrupole couplings", "method": {"name": "r²SCAN+rVV10", "program": "dft", "known_error": "In our tests on 74 crystals, 83 quadrupole couplings of various elements lay typically 10% from the measured ones, and within 25% four times in five, though small ones can be far off."}, "notes": ["The gradients are for atoms at rest. Vzz is the tensor's principal value of largest size. A coupling is the size of eQVzz/h, for the isotope's tabulated quadrupole moment Q (Stone, IAEA, INDC(NDS)-0833, 2021). A site's number counts its element's sites in the structure's order. The gradients are calculated with harder PAW data than usual, which can change the gradients at elements other than Re by about a tenth.", "Spin–orbit coupling is left out, which can move the gradients at and beside Re. In our tests it moved some heavy elements' by next to nothing, and Bi's in Bi₂Se₃ by over half.", "The remaining notes are on the crystal's structure and ground state.", "The gap of a halide in r²SCAN+rVV10 is typically 25 to 35% too narrow, by our tests.", "With spin–orbit coupling a gap in r²SCAN+rVV10 is usually too narrow, so it needn't be nearer the real one than the gap without."], "values": {"sites": {"Re": {"Vzz_1e21_V_per_m2": 15.4, "asymmetry": 0.34, "Vzz_axis": "at 46° to its shortest bond (to O)", "isotope": "187Re", "quadrupole_coupling_size_MHz": 724, "highest_NQR_line_MHz": 213}, "O1": {"Vzz_1e21_V_per_m2": 5.78, "asymmetry": 0.11, "isotope": "17O", "quadrupole_coupling_size_MHz": 3.57, "highest_NQR_line_MHz": 1.07}, "O2": {"Vzz_1e21_V_per_m2": 5.91, "asymmetry": 0.05, "isotope": "17O", "quadrupole_coupling_size_MHz": 3.66, "highest_NQR_line_MHz": 1.1}, "F1": {"Vzz_1e21_V_per_m2": 12.6, "asymmetry": 0.24}, "F2": {"Vzz_1e21_V_per_m2": 12.2, "asymmetry": 0.12}, "F3": {"Vzz_1e21_V_per_m2": 12.0, "asymmetry": 0.14}}}, "structure": {"cell": {"a": 5.363, "b": 4.817, "c": 12.336, "beta": 99.04}, "sites": [["Re", "4e", 0.1813, 0.2208, 0.3682], ["O", "4e", 0.2444, 0.0882, 0.9826], ["O", "4e", 0.3432, 0.5716, 0.9024], ["F", "4e", 0.0445, 0.0408, 0.2125], ["F", "4e", 0.1332, 0.6002, 0.1098], ["F", "4e", 0.4038, 0.1199, 0.7883]], "relaxed_in": "r²SCAN+rVV10", "starting_structure": "a calculated one from the Materials Project"}, "ground_state": {"method": "r²SCAN+rVV10", "program": "dft", "energy_above_hull_meV_per_atom": 0, "magnetic_order": "none"}, "notes_on_the_results": {"notes": ["By Löwdin's projections, Re's d orbitals hold 4.38 electrons, and dxy + dx²−y² − (dxz + dyz)/2 − dz² is −0.02, with z along the axis of Vzz. These counts move charge from anions to cations, so they compare only between sites with like neighbours, and to about 0.03 electron. A positive imbalance makes Vzz more positive, but uneven p orbitals, which aren't counted, often outweigh it."]}, "run_times": {"this_property": ["r²SCAN+rVV10 single point with electric field gradients (24 atoms, 120 k-points, 800 eV cutoff): 35 s on 16 vCPUs (AMD EPYC).", "r²SCAN+rVV10 single point (24 atoms, 120 k-points): 19 s on 16 vCPUs (AMD EPYC).", "Together these used 14 vCPU-minutes."]}}